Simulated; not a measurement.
{"formula": "SrPo", "space_group": "Fm-3m", "property": "Bader charges", "method": {"name": "r²SCAN+rVV10, with Bader's analysis of the density", "program": "our DFT code", "known_error": "In our tests on over 100 crystals, our DFT code's and VASP's mean charges of an element differed by 0.01 e in the median, and by about 0.3 e at most, in perchlorates, where our DFT code's match a calculation with all the electrons."}, "notes": ["A Bader charge is not an oxidation state: in a salt it's usually smaller, and in an alloy it also counts how the atoms share the space.", "Our own script averages the atoms' charges, and gives any maximum of the density on a bond between two like atoms of a non-metal or metalloid to those atoms.", "The values leave out spin–orbit coupling.", "The remaining notes are on the crystal's structure and ground state.", "Rough estimates, from structures that learned potentials relaxed, put some other structures of this formula higher, and DFT didn't calculate them.", "Nearly all the compounds of Po from which the hull is built are copies of like elements' compounds, so a missing competing phase is likelier than usual.", "Without spin–orbit coupling, the gap in r²SCAN+rVV10 of a compound of Pb, Bi or Po can be far wider than the real one, as it is in PbTe and Bi₂Te₃.", "With spin–orbit coupling a gap in r²SCAN+rVV10 is usually too narrow, so it needn't be nearer the real one than the gap without."], "structure": {"cell": {"a": 6.811}, "sites": [["Sr", "4a", 0, 0, 0], ["Po", "4b", 0.5, 0.5, 0.5]], "relaxed_in": "r²SCAN+rVV10", "starting_structure": "a measured one from the Crystallography Open Database"}, "values": {"mean_charges_e": {"Sr": 1.46, "Po": -1.46}, "mean_basin_volumes_Å3": {"Sr": 21.3, "Po": 57.7}}, "ground_state": {"method": "r²SCAN+rVV10", "program": "our DFT code", "energy_above_hull_meV_per_atom": 0, "magnetic_order": "none"}, "run_times": {"this_property": ["Our DFT code, r²SCAN+rVV10 single point with Bader charges (2 atoms, 8×8×8 k-mesh): 4 s on 4 vCPUs (AMD EPYC)."]}}